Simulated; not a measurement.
{"film": "amorphous Ga–Zn oxide (Ga:Zn = 1:5)", "defect": "one N in place of an O", "series": "N atoms in place of O in amorphous Ga–Zn oxide (Ga:Zn = 1:5), from site to site", "method": "Plane-wave PAW DFT in our DFT code, at the one k-point (¼, ¼, ¼) and at the film's own fixed lattice. r²SCAN found the structures, with the middle of a smooth cutoff at 330 eV in the searches and then at 540 eV. HSE06, DD-PBE0 and HISS are single points at those structures, at 510 eV. DD-PBE0 has 1/ε∞ = 0.288 of exact exchange, by the film's calculated ε∞, and HISS is a double range-separated hybrid. An even number of electrons was relaxed without spin, and then tested for a lower magnetic state in r²SCAN, but not in the hybrids. \"HSE06, relaxed\" is no single point, but has each structure converged again in HSE06. At each charge DFT relaxed starting structures about the site. Where a first round of those gave a form of the wanted sort, with an even number of electrons, a learned potential proposed more. The lowest form of that sort was taken, which needn't be the lowest in the cell. Where hops were searched, it then settled, step by step, into any lower minimum that it reaches with its charge kept, either over less than 0.2 eV or, if that minimum is no hop away, by a way no higher than its lowest hop. The film wasn't annealed about it. At −1 it's the ion N³⁻ at the chosen O's site, or within 2.5 Å of it. At 0 that N has one hole, and at +1 it's bonded to a neighbouring O, wherever the two then lie. A lone N with two holes, or one that is bonded to several O, wasn't searched. A single hole counts as trapped if two atoms have at least 0.45 of its spin in r²SCAN, by Hirshfeld's moments. r²SCAN tends to spread a hole, and to distort the film too little about it. It may find none where a hybrid would, and the hybrids' single points may bind one too weakly. That, or a missed form, would make the correlation energy U too low. A formation energy has the Fermi level at the same method's conduction edge, counts N from ½N₂ and O from ½O₂ at rest, and has Kumagai and Oba's correction for a charge's images. A level (q/q′) is the Fermi level at which those charges' lowest forms tie. Unless they say otherwise, levels are counted from the same method's conduction edge in the perfect cell, with its atoms at rest, so a positive one is in the band. The valence edge is that cell's highest filled level, and a level under it means that the holes would rather be in the band. Two charges' forms may lie at different places, and what is calculated from both then includes the energy of that move. The edges are from a 2×2×2 mesh through Γ. Electrons that spread over more than a quarter of the atoms are the band's, and give no value. Atoms' charges and spins, lengths and harmonic wavenumbers are r²SCAN's, the last with all but the defect's own atoms held. A free energy adds the ideal gases, those atoms' modes and an O₂'s spin states, less the chosen O's three modes for each O of the film that those atoms include or replace, and no other change in the film's vibrations or edges. To see whether the glass itself had relaxed, each of r²SCAN's forms was undone and relaxed, which can miss a gain. A form one hop away wasn't, and may include one. It's the end of a hop that was recorded, and others may end lower. In, Ga and Zn count as bonded to O, F or N within 2.65, 2.35 and 2.5 Å, and to Cl within 0.35 more. Two anions are bonded within 2.1 Å, or 2.3 with Cl. A metal's count of O leaves out an added O₂. Its bond to O is broken or made if it passes that length by 0.15 Å on both sides. Coordinates are in Å from the middle of the defect's anions, or from the O that has most of a lone hole, as are a form's distances to the chosen site and to other forms. The film's change leaves out any atom that is added or taken out, with its bonds.", "film's_making": "The film is modelled by 7 cubic, periodic and stoichiometric cells of 150 atoms, with no surface and no hydrogen of their own. A learned potential cooled each from a melt, at 30 K/ps from 1,900 to 700 K, at no pressure. Most compositions were cooled more slowly, but those like this one then tend to crystallise. 1 more of this film's cells was dropped for beginning to crystallise. r²SCAN relaxed the cells to zero pressure, though a cube keeps a shear stress of about 1 GPa, and aged them: it put a vacancy (neutral, and +2) or a proton at each O, or a hydride beside each metal atom, relaxed, undid that and relaxed again, and kept any form that was over 0.04 eV lower with no O–O or metal–metal bond. A wider search can still find lower ones. A sputtered or ALD film isn't made so, and its structure may differ.", "known_errors": "At 30 sites of ten such defects in three compositions, r²SCAN's search was repeated with up to twice the starts and other random shakes. Of their 55 forms, 51 kept their energy within 0.05 eV. The other four differed by 0.3 to 0.5 eV (20 to 35% of r²SCAN's mean gap), two each way, so a search can miss a lower form. In cells four times as large, relaxed again in r²SCAN at the lower cutoff and with no new search, 55 formation energies moved by 0.13 eV, and 39 levels by 0.12 (root mean squares; both about 9% of that gap). Those of charged added O, of two holes and of two trapped electrons moved by up to 0.5. At the same structures, 16 r²SCAN levels differed in VASP by 0.04 eV, and 47 formation energies by 0.08 (root mean squares; 3 and 6% of that gap). From each method's conduction edge, 27 two-electron levels of added O, and of N, F or Cl in an O's place, lay on average 0.60 eV higher in r²SCAN than in the RPA with G₀W₀'s edge, and 0.42 higher in HSE06 (20 and 14% of G₀W₀'s gap). DD-PBE0's and HISS's differed from the RPA's by 2 and 4% of it (root mean squares).", "lab_check": "No energy or level of this defect in an amorphous film was compared with a measurement, so those and their trends with composition are unchecked. In crystals, the enthalpies of making Zn₃N₂, GaN and InN from their metals' oxides and N₂, with O₂ given off, were compared with measured ones, at 298 K and with r²SCAN's harmonic modes. HSE06's were 8% too low (0.39 eV for each N; a root mean square), which misses our bar of 0.2 eV, DD-PBE0's 8%, r²SCAN's 6% and HISS's 3%. HSE06's changes between metals were off by 22% of the measured changes, within our bar of 50%. In crystalline ZnO, the (0/−1) level's depth under the conduction edge was compared with a measured optical threshold. HSE06's was 45% too shallow (0.95 eV), which misses our bar of 0.3 eV, r²SCAN's 72%, DD-PBE0's 30% and HISS's 27%, though a threshold can overstate a level's depth. There HSE06 puts most of the neutral form's hole on N, as is observed. The level's change between oxides is unchecked. HSE06's gap of amorphous InGaZnO₄ is 21% under measured ones, and DD-PBE0's and HISS's are 8 to 9% over.", "cell": {"atoms": "Ga12 Zn60 O78", "side_Å": 12.41, "film's_density_g/cm³": 5.27}, "site": "cell 3, site 119 (GaZn2), an O that was chosen at random, apart from its cell's others", "that_O_in_the_perfect_film": {"its_metals_(and_how_many_O_each_has)": "Ga at 1.80 Å (4 O), Zn at 1.89 Å (4 O), Zn at 1.98 Å (4 O)", "Bader_charge_e": -1.3, "electron's_potential_energy_over_the_mean_at_O_eV": 0.46, "atoms_within_3.5_Å_of_it_xyz": "O 0.00 0.00 0.00; Ga -1.60 0.35 0.75; Zn 0.40 -1.20 -1.41; Zn 1.07 1.66 0.14; O -1.35 0.14 2.59; O 0.44 2.64 -1.39; O -2.12 2.10 0.45; O 1.55 1.91 1.92; O -1.33 -1.74 -2.26; O 1.68 -0.21 -2.68; O -3.08 -0.77 0.26; Zn 0.75 0.63 3.07; O 1.75 -2.64 -1.22"}, "cell's_gap_eV": {"r²SCAN": 1.32, "HSE06": 2.51, "DD-PBE0": 3.58, "HISS": 3.39, "HSE06, relaxed": 2.53}, "calculated_static_permittivity_in_the_correction": 11.1, "charges": [{"charge": "+1", "starting_structures": "33, of which 2 shared their charge with a band, or had no bond to hold it", "it_is": "N bonded to an O", "bonds": ["O–N at 1.545 Å"], "its_anions": [{"atom": "O", "its_metals_(and_how_many_O_each_has)": "Zn at 2.00 Å (4 O), Zn at 2.15 Å (4 O), Zn at 2.48 Å (3 O)", "Bader_charge_e": -0.86}, {"atom": "N", "its_metals_(and_how_many_O_each_has)": "Zn at 1.89 Å (3 O), Ga at 1.93 Å (3 O), Zn at 1.98 Å (3 O)", "Bader_charge_e": -0.91}], "from_the_chosen_site_Å": 1.55, "film's_change": {"furthest_move": "O by 1.02 Å", "move_over_0.5_Å": "1 O and 1 Zn", "bonds_broken": "1 Zn–O"}, "atoms_within_3.5_Å_xyz": "O -0.01 0.60 -0.48; N 0.01 -0.60 0.48; Zn 1.54 0.07 1.38; Ga -1.52 -0.65 1.65; Zn 0.44 -2.24 -0.55; Zn -1.59 1.79 -0.17; Zn 1.88 0.56 -1.50; O -2.17 1.06 1.53; O 1.79 -1.38 -1.79; O -1.26 -2.93 -1.29", "its_own_atoms'_wavenumbers_cm⁻¹": [743, 666, 592, 440, 295, 174], "formation_energy_eV": {"r²SCAN": 5.67, "HSE06": 5.95, "DD-PBE0": 6.46, "HISS": 6.57, "HSE06, relaxed": 5.94}, "of_which_the_images'_correction_in_r²SCAN_eV": 0.15, "to_add_for_a_free_energy_eV": {"against": "1 bar of N₂ and 0.2 bar of O₂"}}, {"charge": "0", "starting_structures": "8, of which 1 shared their charge with a band, or had no bond to hold it", "its_anions": [{"atom": "N", "its_metals_(and_how_many_O_each_has)": "Ga at 1.87 Å (3 O), Zn at 1.90 Å (3 O), Zn at 1.96 Å (3 O)", "Bader_charge_e": -1.15, "spin": 0.78}], "atoms_with_at_least_0.1_of_the_hole's_spin": [{"atom": "N", "its_metals_(and_how_many_O_each_has)": "Ga at 1.87 Å (3 O), Zn at 1.90 Å (3 O), Zn at 1.96 Å (3 O)", "Bader_charge_e": -1.15, "spin": 0.78, "is_the_defect's_own_atom": true}], "from_the_chosen_site_Å": 0.06, "film's_change": {"furthest_move": "O by 0.09 Å"}, "atoms_within_3.5_Å_xyz": "N 0.00 0.00 0.00; Ga -1.65 0.34 0.81; Zn 0.40 -1.28 -1.34; Zn 1.11 1.59 0.23; O 0.43 2.62 -1.30; O -1.36 0.11 2.64; O -2.18 2.08 0.51; O 1.65 -0.26 -2.65; O -1.35 -1.78 -2.22; O 1.56 1.95 2.03; O -3.13 -0.79 0.32; Zn 0.75 0.64 3.16; O 1.73 -2.71 -1.20; Zn -1.45 3.01 -1.03", "formation_energy_eV": {"r²SCAN": 4.36, "HSE06": 4.48, "DD-PBE0": 4.49, "HISS": 4.54, "HSE06, relaxed": 4.48}}, {"charge": "−1", "starting_structures": "25", "it_is": "a nitride ion", "its_anions": [{"atom": "N", "its_metals_(and_how_many_O_each_has)": "Ga at 1.85 Å (3 O), Zn at 1.94 Å (3 O), Zn at 1.98 Å (3 O), Zn at 2.23 Å (3 O)", "Bader_charge_e": -1.55}], "from_the_chosen_site_Å": 0.59, "film's_change": {"furthest_move": "O by 0.62 Å", "move_over_0.5_Å": "1 O", "bonds_broken": "1 Zn–O", "bonds_made": "1 Zn–O"}, "atoms_within_3.5_Å_xyz": "N 0.00 0.00 0.00; Ga -1.80 0.34 0.25; Zn 0.28 -1.09 -1.59; Zn 0.86 1.76 -0.35; Zn 0.66 0.52 2.06; O -2.12 0.08 2.09; O 1.53 2.17 1.40; O -2.37 2.09 -0.15; O 0.26 2.67 -1.94; O -3.29 -0.76 -0.37; O 1.47 -0.19 -3.16; O 1.58 -2.61 -1.70", "its_own_atoms'_wavenumbers_cm⁻¹": [663, 533, 378], "highest_filled_Kohn–Sham_level,_where_it's_over_the_valence_edge_and_lies_at_the_defect,_from_the_conduction_edge_eV": {"r²SCAN": -0.52, "HSE06": -1.51, "DD-PBE0": -2.53, "HISS": -2.24, "HSE06, relaxed": -1.54}, "formation_energy_eV": {"r²SCAN": 4.44, "HSE06": 4.25, "DD-PBE0": 3.88, "HISS": 4.26, "HSE06, relaxed": 4.23}, "of_which_the_images'_correction_in_r²SCAN_eV": 0.13, "to_add_for_a_free_energy_eV": {"against": "1 bar of N₂ and 0.2 bar of O₂", "100 °C": -0.06}}], "between_the_charges'_forms_in_r²SCAN_Å": {"+1 and 0": 1.5, "+1 and −1": 2.0, "0 and −1": 0.6}, "levels_from_the_conduction_edge_eV": {"(+1/−1)": {"r²SCAN": -0.62, "HSE06": -0.85, "DD-PBE0": -1.29, "HISS": -1.16, "HSE06, relaxed": -0.86}, "(+1/0)": {"r²SCAN": -1.31, "HSE06": -1.47, "DD-PBE0": -1.97, "HISS": -2.03, "HSE06, relaxed": -1.47}, "(0/−1)": {"r²SCAN": 0.07, "HSE06": -0.23, "DD-PBE0": -0.61, "HISS": -0.28, "HSE06, relaxed": -0.25}}, "those_levels_over_the_valence_edge_eV": {"(+1/−1)": {"r²SCAN": 0.7, "HSE06": 1.66, "DD-PBE0": 2.29, "HISS": 2.23, "HSE06, relaxed": 1.67}, "(+1/0)": {"r²SCAN": 0.01, "HSE06": 1.05, "DD-PBE0": 1.61, "HISS": 1.36, "HSE06, relaxed": 1.06}, "(0/−1)": {"r²SCAN": 1.39, "HSE06": 2.28, "DD-PBE0": 2.97, "HISS": 3.1, "HSE06, relaxed": 2.28}}, "correlation_energy_U,_the_second_electron's_level_less_the_first's_eV": {"r²SCAN": 1.38, "HSE06": 1.23, "DD-PBE0": 1.36, "HISS": 1.75, "HSE06, relaxed": 1.22}, "stablest_of_these_charges_at_the_conduction_edge,_before_any_hop": {"r²SCAN": "0", "HSE06": "−1", "DD-PBE0": "−1", "HISS": "−1", "HSE06, relaxed": "−1"}, "those_methods_agree_on_it": false, "formation_energy_of_this_site's_bare_vacancy,_before_any_settling_elsewhere,_by_charge_eV": {"+2": {"r²SCAN": 4.07, "HSE06": 4.5, "DD-PBE0": 5.48, "HISS": 5.49, "HSE06, relaxed": 4.48}, "0": {"r²SCAN": 3.68, "HSE06": 3.56, "DD-PBE0": 3.66, "HISS": 4.01, "HSE06, relaxed": 3.56}}, "energy_of_filling_it_from_½N₂,_with_electrons_at_the_conduction_edge_eV": {"from charge 0 to −1": {"r²SCAN": 0.75, "HSE06": 0.68, "DD-PBE0": 0.22, "HISS": 0.25, "HSE06, relaxed": 0.67}, "from charge +2 to −1": {"r²SCAN": 0.37, "HSE06": -0.25, "DD-PBE0": -1.6, "HISS": -1.23, "HSE06, relaxed": -0.25}}, "note_on_the_runs": "A run of rough relaxations has up to four, with the time of all and the steps of the longest.", "run_times": ["rough r²SCAN relaxations of a search, in our DFT code, 28 runs (150 atoms): 62 to 1,333 s each on 4 vCPUs (AMD EPYC, Intel Xeon).", "relaxations with a learned potential, and not DFT, 2 runs (150 atoms): 5 s each on one shared H100.", "r²SCAN relaxation and single point, in our DFT code, 4 runs (150 atoms): 155 to 930 s each on 8 vCPUs (AMD EPYC, Intel Xeon).", "single points in HSE06, DD-PBE0, HISS, with the search for lower states, in our DFT code, 4 runs (150 atoms): 35 to 104 s each on one H100.", "HSE06 relaxation and single point, in our DFT code, 4 runs (150 atoms): 21 to 43 s each on one H100.", "r²SCAN force constants by finite differences, in our DFT code, 3 runs (150 atoms): 185 to 365 s each on 8 vCPUs (AMD EPYC, Intel Xeon).", "the molecule N₂ in each method, with its modes, in our DFT code (2 atoms): 271 s on 8 vCPUs (AMD EPYC 9755).", "the molecule O₂ in each method, in our DFT code (2 atoms): 270 s on 8 vCPUs (AMD EPYC).", "single points in r²SCAN, HSE06, DD-PBE0, HISS, with the search for lower states, in our DFT code (150 atoms): 154 s on one H100.", "single points in HSE06, with the search for lower states, in our DFT code (150 atoms): 33 s on one H100."]}